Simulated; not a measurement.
{"formula": "Ta3NbRu2", "space_group": "Cmmm", "property": "electric field gradients and quadrupole couplings", "method": {"name": "r²SCAN", "program": "dft", "known_error": "In our tests on 74 crystals, 83 quadrupole couplings of various elements lay typically 10% from the measured ones, and within 25% four times in five, though small ones can be far off."}, "notes": ["The gradients are for atoms at rest. Vzz is the tensor's principal value of largest size. A coupling is the size of eQVzz/h, for the isotope's tabulated quadrupole moment Q (Stone, IAEA, INDC(NDS)-0833, 2021). A site's number counts its element's sites in the structure's order.", "Spin–orbit coupling is left out, which can move the gradients at and beside Ta. In our tests it moved some heavy elements' by next to nothing, and Bi's in Bi₂Se₃ by over half."], "caution": "Some of these results are doubtful; see the notes after them.", "values": {"sites": {"Ta1": {"Vzz_1e21_V_per_m2": null}, "Ta2": {"Vzz_1e21_V_per_m2": 2.54, "asymmetry": 0.13, "isotope": "181Ta", "quadrupole_coupling_size_MHz": 195, "highest_NQR_line_MHz": 41.6}, "Nb": {"Vzz_1e21_V_per_m2": -9.77, "asymmetry": 0.19, "Vzz_axis": "along c", "isotope": "93Nb", "quadrupole_coupling_size_MHz": 75.6, "highest_NQR_line_MHz": 12.6}, "Ru": {"Vzz_1e21_V_per_m2": 5.99, "asymmetry": 0.05, "isotope": "101Ru", "quadrupole_coupling_size_MHz": 66.7, "highest_NQR_line_MHz": 20.0}}}, "structure": {"cell": {"a": 4.514, "b": 13.656, "c": 3.176}, "sites": [["Ta", "2a", 0, 0, 0], ["Ta", "4i", 0, 0.3325, 0], ["Nb", "2c", 0.5, 0, 0.5], ["Ru", "4j", 0, 0.17, 0.5]], "relaxed_in": "r²SCAN", "starting_structure": "a calculated one from the Alexandria database"}, "ground_state": {"method": "r²SCAN", "program": "dft", "energy_above_hull_meV_per_atom": 0, "magnetic_order": "none"}, "notes_on_the_results": {"notes": ["In 10²¹ V/m², Vzz comes out as +0.65 (asymmetry 0.05) at Ta1. That isn't given as a value, since it changes much with the k-points.", "By Löwdin's projections, Nb's d orbitals hold 4.62 electrons, and dxy + dx²−y² − (dxz + dyz)/2 − dz² is −0.02, with z along the axis of Vzz. These counts move charge from anions to cations, so they compare only between sites with like neighbours, and to about 0.03 electron. A positive imbalance makes Vzz more positive, but uneven p orbitals, which aren't counted, often outweigh it.", "At Ta2 and Ru, a coarser mesh of k-points may change the gradient by up to a quarter, or by 0.04 × 10²¹ V/m² where it is small."]}, "run_times": {"this_property": ["r²SCAN single point with electric field gradients (6 atoms, 3,888 k-points): 16 s on 16 vCPUs (AMD EPYC).", "r²SCAN single point with electric field gradients (6 atoms, 1,920 k-points): 28 s on 4 vCPUs (AMD EPYC).", "r²SCAN single point (6 atoms, 936 k-points): 24 s on 4 vCPUs (AMD EPYC).", "Together these used 7.7 vCPU-minutes."]}}